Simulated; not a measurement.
{"formula": "Rb2TiF6", "space_group": "P6_3mc", "property": "Bader charges", "method": {"name": "r²SCAN, with Bader's analysis of the density", "program": "our DFT code", "known_error": "In our tests on over 100 crystals, our DFT code's and VASP's mean charges of an element differed by 0.01 e in the median, and by about 0.3 e at most, in perchlorates, where our DFT code's match a calculation with all the electrons."}, "notes": ["A Bader charge is not an oxidation state: in a salt it's usually smaller, and in an alloy it also counts how the atoms share the space.", "Our own script averages the atoms' charges, and gives any maximum of the density on a bond between two like atoms of a non-metal or metalloid to those atoms.", "The remaining notes are on the crystal's structure and ground state.", "The gap of a halide in r²SCAN is typically 25 to 35% too narrow, by our tests."], "structure": {"cell": {"a": 5.999, "c": 9.617}, "sites": [["Rb", "2a", 0, 0, 0], ["Rb", "2b", "1/3", "2/3", 0.2256], ["Ti", "2b", "1/3", "2/3", 0.8399], ["F", "6c", 0.1818, 0.8182, 0.7347], ["F", "6c", 0.4787, 0.5213, 0.9556]], "relaxed_in": "r²SCAN", "starting_structure": "a calculated one from the Materials Cloud three-dimensional crystals database, as copied in the data set Massive Atomic Diversity"}, "values": {"mean_charges_e": {"Rb": 0.93, "Ti": 2.52, "F": -0.73}, "mean_basin_volumes_Å3": {"Rb": 24.6, "Ti": 6.4, "F": 15.6}}, "ground_state": {"method": "r²SCAN", "program": "our DFT code", "energy_above_hull_meV_per_atom": 8, "magnetic_order": "none"}, "notes_on_the_results": {"notes": ["The remaining notes are on the crystal's structure and ground state.", "The crystal lies 8 meV per atom above another structure of this formula, one built by analogy with a form of Rb₂HfF₆, in space group P-3m1."]}, "run_times": {"this_property": ["Our DFT code, r²SCAN single point with Bader charges (18 atoms, 196 k-points): 29 s on 4 vCPUs (AMD EPYC)."]}}